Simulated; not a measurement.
{"formula": "TiTaCo2Ir2Zn2", "space_group": "P-4m2", "property": "electric field gradients and quadrupole couplings", "method": {"name": "r²SCAN", "program": "dft", "known_error": "These runs use the DFT code's usual PAW data, as the ground state did."}, "notes": ["The gradients are for atoms at rest. Vzz is the tensor's principal value of largest size. A coupling is the size of eQVzz/h, for the isotope's tabulated quadrupole moment Q (Stone, IAEA, INDC(NDS)-0833, 2021). A site's number counts its element's sites in the structure's order.", "Spin–orbit coupling is left out, which can move the gradients at and beside Ta and Ir. In our tests it moved some heavy elements' by next to nothing, and Bi's in Bi₂Se₃ by over half.", "The gradients are those of the magnetic state, whose order, uneven filling of the orbitals or slight distortion can give a site a gradient or an asymmetry that the structure's symmetry forbids. Where it makes a site's atoms differ, the largest is given. An NQR line leaves out the hyperfine field of that order, which would split it.", "The remaining notes are on the crystal's structure and ground state.", "r²SCAN puts the magnetic metals Cr, Fe and Co too low in energy beside many of their compounds, so one that has been made can seem unstable, most of all where that element is among its competing phases.", "r²SCAN can give a metal moments that are too large, or that the real one lacks, and can choose the wrong order."], "caution": "Some of these results are doubtful; see the notes after them.", "values": {"sites": {"Ti": {"Vzz_1e21_V_per_m2": 0.07, "asymmetry": 0.41, "isotope": "49Ti", "quadrupole_coupling_size_MHz": 0.394, "highest_NQR_line_MHz": 0.083}, "Ta": {"Vzz_1e21_V_per_m2": -0.38, "asymmetry": 0.55, "isotope": "181Ta", "quadrupole_coupling_size_MHz": 29.5, "highest_NQR_line_MHz": 6.11}, "Co": {"Vzz_1e21_V_per_m2": -0.49, "asymmetry": 0.5, "isotope": "59Co", "quadrupole_coupling_size_MHz": 4.97, "highest_NQR_line_MHz": 1.04}, "Ir": {"Vzz_1e21_V_per_m2": 1.08, "asymmetry": 0.83, "Vzz_axis": "at right angles to c", "isotope": "191Ir", "quadrupole_coupling_size_MHz": 21.4, "highest_NQR_line_MHz": 11.9}, "Zn1": {"Vzz_1e21_V_per_m2": 0.17, "asymmetry": 0.89, "isotope": "67Zn", "quadrupole_coupling_size_MHz": 0.516, "highest_NQR_line_MHz": 0.139}, "Zn2": {"Vzz_1e21_V_per_m2": -0.09, "asymmetry": 0.91, "isotope": "67Zn", "quadrupole_coupling_size_MHz": 0.26, "highest_NQR_line_MHz": 0.07}}}, "structure": {"cell": {"a": 4.266, "c": 6.027}, "sites": [["Ti", "1a", 0, 0, 0], ["Ta", "1c", 0.5, 0.5, 0.5], ["Co", "2g", 0, 0.5, 0.2464], ["Ir", "2g", 0, 0.5, 0.752], ["Zn", "1b", 0.5, 0.5, 0], ["Zn", "1d", 0, 0, 0.5]], "relaxed_in": "r²SCAN", "starting_structure": "a calculated one from the Open Quantum Materials Database"}, "ground_state": {"method": "r²SCAN", "program": "dft", "energy_above_hull_meV_per_atom": 2, "magnetic_order": "antiferromagnetic"}, "notes_on_the_results": {"notes": ["At Ir, a coarser mesh of k-points changes the gradient by 7%.", "By Löwdin's projections in the DFT code, Ir's d orbitals hold 8.16 electrons, and dxy + dx²−y² − (dxz + dyz)/2 − dz² is −0.05, with z along the axis of Vzz. These counts move charge from anions to cations, so they compare only between sites with like neighbours, and to about 0.03 electron. A positive imbalance makes Vzz more positive, but uneven p orbitals, which aren't counted, often outweigh it.", "The gradient at Ir is less sure than the known error says.", "At Ti, Ta, Co, Zn1 and Zn2, a coarser mesh of k-points may change the gradient by up to a quarter, or by 0.04 × 10²¹ V/m² where it is small.", "Where the asymmetry is near 1, Vzz's sign and axis say little."]}, "run_times": {"this_property": ["r²SCAN single point with electric field gradients (16 atoms, 896 k-points, spin-polarised): 6.6 min on 16 vCPUs (Intel Xeon).", "r²SCAN single point with electric field gradients on a coarser k-mesh as a check (16 atoms, 392 k-points, spin-polarised): 2.9 min on 16 vCPUs (Intel Xeon).", "r²SCAN single point (16 atoms, 392 k-points, spin-polarised): 2.2 min on 16 vCPUs (AMD EPYC).", "Together these used 3.1 vCPU-hours."]}}